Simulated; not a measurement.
{"formula": "Cu3Mn4O12", "space_group": "Immm", "property": "plasma frequency and Fermi velocity", "method": {"name": "r²SCAN+U (U = 3 eV on Cu and 1.7 eV on Mn)", "program": "The DFT code and BoltzTraP2 26.3.1", "known_error": "In our tests on 28 metals, its plasma frequencies missed the measured ones by 13% in the median and were mostly too high, most of all in the magnets Fe and FeSn, at 1.7 and 2.6 times the measured."}, "notes": ["BoltzTraP2 interpolated the bands from 779 irreducible k-points. The sums over the Fermi surface are at 300 K, without spin–orbit coupling, averaged over magnetic domains. The plasma frequency is Drude's, unscreened. All electrons are taken to have one mean free path λ, which isn't calculated. Correlations that make electrons heavier are left out.", "These figures depend on the U, and this method can leave a real Mott insulator metallic.", "These are the figures of the magnetic order that is given, and can change much with that order.", "The remaining notes are on the crystal's structure and ground state.", "r²SCAN+U can choose the wrong magnetic order, or give one to a crystal that really has none.", "With a U, an order of the d orbitals can distort a crystal far more than it really does."], "caution": "Some of these results are doubtful; see the notes after them.", "structure": {"cell": {"a": 7.034, "b": 7.153, "c": 7.163}, "sites": [["Cu", "2a", 0, 0, 0], ["Cu", "2b", 0, 0.5, 0.5], ["Cu", "2c", 0.5, 0.5, 0], ["Mn", "8k", 0.25, 0.25, 0.25], ["O", "8l", 0, 0.3127, 0.3084], ["O", "8m", 0.1886, 0, 0.3205], ["O", "8n", 0.1839, 0.1829, 0]], "relaxed_in": "r²SCAN+U (U = 3 eV on Cu and 1.7 eV on Mn)", "starting_structure": "a calculated one from the Alexandria database"}, "values": {"plasma_frequency_eV": 0.75, "rms_fermi_velocity_1e5_m_per_s": 1.54, "resistivity_times_mean_free_path_1e-16_ohm_m2": 148, "lowest_plasma_frequency_eV": 0.64, "highest_plasma_frequency_eV": 0.88, "resistivity_times_mean_free_path_along_best_axis_1e-16_ohm_m2": 128, "resistivity_times_mean_free_path_along_worst_axis_1e-16_ohm_m2": 174, "spin_polarisation_of_current_percent": 60}, "ground_state": {"method": "r²SCAN+U", "program": "dft", "energy_above_hull_meV_per_atom": 78, "magnetic_order": "ferrimagnetic"}, "notes_on_the_results": {"notes": ["The plasma frequency is 0.88 eV along c, 0.70 along a and 0.64 along b, with a root mean square of 0.75.", "The resistivity times λ is 128 × 10⁻¹⁶ Ω m² along c, 149 along a and 174 along b, with a harmonic mean of 148.", "The mean plasma frequency is 0.67 eV for the majority spin and 0.34 eV for the minority spin, which add in squares. In these sums the two spins have 0.07 and 0.01 states per eV and atom, with root-mean-square velocities of 1.50 and 1.76 × 10⁵ m/s. With one relaxation time, the current's spin polarisation is 60%, in favour of the majority spin.", "In this method it has few carriers, whose number rests on a slight overlap of the bands, so these figures are only rough.", "The remaining notes are on the crystal's structure and ground state.", "The crystal's relaxation began in space group Im-3 with 19 atoms in the primitive cell, and didn't keep that symmetry.", "The crystal comes out as a metal with its U, which suits insulators: a U favours moments, and an order of charges or orbitals that would open a gap can be missed."]}, "run_times": {"this_property": ["r²SCAN+U single point with band energies, 6 runs (19 atoms, 8×8×8 k-mesh, spin-polarised): from 41 s (bands at 129 k-points) to 80 s (bands at 389 k-points) on 16 vCPUs (AMD EPYC), summing to 5.9 min.", "BoltzTraP2, band interpolation and Boltzmann transport, 3 runs (19 atoms, 5 bands): from 3 s (129 irreducible k-points) to 5 s (779 irreducible k-points) on 4 vCPUs (Intel Xeon), summing to 12 s.", "Together these used 96 vCPU-minutes."]}}